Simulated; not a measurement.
{"formula": "Rb2CaPuO6", "space_group": "Fm-3m", "property": "refractive index and optical absorption", "method": {"name": "r²SCAN with spin–orbit coupling, by independent particles, with the shift that would give HSE06's gap without the coupling, and without excitons, local fields or phonons", "program": "dft", "known_error": "In our tests it missed 15 measured gaps of compounds of Tl, Pb or Bi by 0.4 eV on average, mostly too low, and eight refractive indices were 4% too high."}, "notes": ["Each transition is smeared by 0.1 eV, which limits how well an onset is placed.", "The remaining notes are on the crystal's structure and ground state.", "The ground state's two gaps alone don't show whether spin–orbit coupling has inverted the bands.", "Where empty 5f levels set the gap, that in r²SCAN can be far narrower than a hybrid functional's, and we haven't tested it against measurement.", "With spin–orbit coupling a gap in r²SCAN is usually too narrow, unless the bands are inverted, so it needn't be nearer the real one than the gap without."], "caution": "Some of these results are doubtful; see the notes after them.", "values": {"refractive_index_at_long_wavelengths": 2.06, "electronic_permittivity": 4.23, "refractive_index_at_589_nm": 2.31, "abbe_number": null, "onset_of_direct_absorption_at_1_per_μm_eV": 2.15, "onset_above_band_gap_eV": 0.01, "onset_of_direct_absorption_at_10_per_μm_eV": 3.61, "direct_absorption_at_589_nm_per_μm": 0, "efficiency_of_an_ideal_solar_cell_0.5_μm_thick_by_direct_absorption_percent": 17.9}, "structure": {"cell": {"a": 8.636}, "sites": [["Rb", "8c", 0.25, 0.25, 0.25], ["Ca", "4a", 0, 0, 0], ["Pu", "4b", 0.5, 0.5, 0.5], ["O", "24e", 0.2725, 0, 0]], "relaxed_in": "r²SCAN", "starting_structure": "a calculated one from the Alexandria database"}, "ground_state": {"method": "r²SCAN", "program": "dft", "energy_above_hull_meV_per_atom": 44, "magnetic_order": "none"}, "notes_on_the_results": {"notes": ["Every transition is moved up by 1.79 eV, which without the coupling would make the least direct gap 2.44 eV, as in HSE06. The coupling narrows r²SCAN's least direct gap by 0.29 eV, to 0.36 eV, which the shift makes 2.15 eV. It narrows r²SCAN's band gap by 0.29 eV, and the same change turns the 2.43 eV in HSE06 into 2.14 eV.", "Up to 9 eV, the mean ε₂, smoothed by 0.1 eV, has 5 peaks, of which the lowest in energy and the most prominent are 0.98 at 2.7 eV, 6.5 at 4.1 eV, 3.5 at 6.5 eV and 5.5 at 7.4 eV.", "The index rises by 0.0513 from 656 to 486 nm, for an Abbe number of 25.6, which doesn't count, since the crystal absorbs at or near those wavelengths.", "Sunlight (AM1.5G) offers 11.6 mA/cm² above the band gap of 2.14 eV, of which a film 500 nm thick on a mirror, with no reflection at its front, absorbs 10.6. With only the radiative loss of a perfect absorber with that gap, a film's efficiency would be 17.9%. That is as uncertain as the absorption near the edge.", "Without the coupling, by the same functional and shift, absorption would reach 1 per μm at 3.39 eV, which is 0.96 eV above its band gap of 2.43 eV; the index at 589 nm would be 2.17; a film's efficiency would be 4.3%.", "The shift exceeds the unshifted direct gap with the coupling, so the strength of the absorption near the edge is uncertain. r²SCAN misplaces the f levels of Pu, so the transitions from or to them are unreliable.", "HSE06's own gap with the coupling is 2.03 eV, where this spectrum takes 2.14."]}, "run_times": {"this_property": ["HSE06 single point with band energies (10 atoms, 5×5×5 k-mesh, bands at 4 k-points): 33 s on 16 vCPUs (AMD EPYC).", "r²SCAN+SOC single point with band energies (10 atoms, 5×5×5 k-mesh, with a search for the band edges over many further k-points): 14 s on 16 vCPUs (AMD EPYC).", "r²SCAN+SOC ground state and band symmetries (10 atoms, 4×4×4 k-mesh): 11 s on 16 vCPUs (AMD EPYC).", "r²SCAN+SOC single point with independent-particle optics (10 atoms, 6×6×6 k-mesh, 30×30×30 k-mesh for the optics, 102 empty bands): 19 min on 16 vCPUs (AMD EPYC).", "r²SCAN single point with independent-particle optics (10 atoms, 6×6×6 k-mesh, 30×30×30 k-mesh for the optics, 51 empty bands): 3.8 min on 16 vCPUs (Intel Xeon).", "r²SCAN single point with independent-particle optics (10 atoms, 6×6×6 k-mesh, 51 empty bands, k·p interpolation between the k-points): 2.0 min on 4 vCPUs (Intel Xeon).", "Together these used 6.5 vCPU-hours."]}}